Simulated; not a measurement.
{"formula": "YPd3", "space_group": "Pm-3m", "property": "surface energy and work function", "of": {"face": "(1 1 0)", "termination": "half a plane of Pd, with YPd at 1.45 Å beneath it as cut"}, "method": {"name": "r²SCAN on a slab", "program": "dft", "known_error": "In our r²SCAN tests, work functions were 0.2 eV too low on average and up to 0.7 (37 faces of 16 crystals), and five elements' mean surface energies within 21% of measurement; compounds' are untested."}, "notes": ["The surface stress is rough: in our test on one face of a metal, it went from 0.8 to 1.9 N/m with the mesh and the thickness.", "The cut leaves half of one plane on each side, and a face that ends in a whole plane can have very different values.", "The cut breaks 25.3 Pd–Pd (2.90 Å) and 25.3 Y–Pd (2.90 Å) bonds per nm², for the two new faces together.", "The slab is bare and stoichiometric. A learned potential (PET-OMat) chose its cut and starting positions, from which r²SCAN relaxed it. A reconstruction may have been missed, and no other thickness was tried."], "structure": {"cell": {"a": 4.095}, "sites": [["Y", "1a", 0, 0, 0], ["Pd", "3c", 0, 0.5, 0.5]], "relaxed_in": "r²SCAN", "starting_structure": "a measured one from the Crystallography Open Database", "slab": {"atoms": 40, "thickness_A": 14.5, "surface_cell": {"a": 5.79, "b": 8.19, "gamma": 90.0}}}, "values": {"surface_energy_J_per_m2": 1.63, "work_function_eV": 4.02, "tensile_surface_stress_averaged_over_directions_N_per_m": 1.1, "outer_atoms_move_out_from_slab_middle_A": {"Pd": -0.2}}, "ground_state": {"method": "r²SCAN", "program": "dft", "energy_above_hull_meV_per_atom": 0, "magnetic_order": "none"}, "notes_on_the_results": {"notes": ["Another cut of this face gives 1.68 J/m², as the mean of its two sides."]}, "run_times": {"this_property": ["The learned potential PET-OMat, first guess at the structure, which DFT may not use (4 atoms): 10 s on 4 vCPUs (AMD EPYC).", "The learned potential PET-OMat, screening and relaxations of candidate slabs, 3 runs (at most 112 atoms): from 30 s (1 face) to 76 s (8 faces) on 16 vCPUs (AMD EPYC), summing to 2.4 min.", "r²SCAN relaxation in a fixed cell, 4 runs (cell with vacuum): from 14 s (28 atoms, 49 k-points, 3 steps) to 37 s (40 atoms, 35 k-points, 4 steps) on 16 vCPUs (AMD EPYC), summing to 95 s.", "r²SCAN single point, 4 runs (cell with vacuum): from 15 s (16 atoms, 196 k-points) to 59 s (40 atoms, 70 k-points) on 16 vCPUs (AMD EPYC), summing to 2.2 min.", "r²SCAN single point, 4 runs: from 19 s (4 atoms, 3,136 k-points) to 66 s (8 atoms, 1,610 k-points) on 4 vCPUs (AMD EPYC), summing to 2.7 min.", "Together these used 1.8 vCPU-hours.", "These runs were for 4 cuts of its faces together."]}}